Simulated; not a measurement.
{"material": "amorphous SiO₂/largely crystalline HfO₂ with an oxide layer of 75% Eu and 25% La", "family": "dipole layers between amorphous silica and largely crystalline hafnia", "design": {"dopant": "Eu", "codopant": "La", "share": 25}, "added_cations_1e14_per_cm2": {"Eu": 5.44, "La": 1.81}, "method": "Learned potentials made this structure. NEP89 quenched the two films, and PET-MAD relaxed them, and then, with every mass set to 25 u, melted the middle of the stack at 5000 K, held it at 3200 K for 4.5 ps, cooled it to 1400 K in 9 ps and then to 100 K, and relaxed it. r²SCAN in VASP at 420 eV (PAW, Γ point, dipole correction) then relaxed it for up to 12 steps, towards 0.12 eV/Å. Atoms tagged 0 stayed where the potentials put them, and those tagged 2 moved as one body. A threshold shift is the vacuum step of a blank, which is the same stack with a layer of HfO₂, less this stack's. The learned potential is poor for open 4f shells, so it melted Y in place of Eu, and only the DFT relaxation tells the two apart. There Eu is trivalent, with its 4f electrons held in the core, so their levels are left out of the gap. Our DFT code has no PAW file of Eu, Gd or Yb with 4f in the core, so VASP calculated these cells. The undoped ones are our DFT code's.", "check_against_measurements": "This method missed its check: for six elements, differences between mean shifts were 0.32 V off, where 0.25 was allowed and predicting no change gives 0.44. That supports a large change's direction, and not its size. The other quantities are unchecked. No measured shift was compared for Eu.", "limits": "There is no silicon channel, gate metal or fixed charge, and the layer was put at the interface by hand. The potentials have no explicit long-range electrostatics. PET-MAD's energies favour large dipoles more than r²SCAN's do, so it probably exaggerates differences between layers. The slab's free faces can set its gap. The melt's height is fixed by an assumed volume for each oxide, which the added thickness mostly repeats.", "note": "This is one small glass. Its step scatters from glass to glass by 0.6 to 1.2 V, depending on the layer, so only the mean of many is a prediction. A state's shares are of its weight inside VASP's PAW spheres, and another division would give other shares.", "zero_of_the_shifts": "The blank only adds HfO₂ to HfO₂, which should shift nothing, yet its vacuum step lies 0.26 ± 0.05 V from that of the stack with no layer, for an unknown cause. So the zero of these shifts is unsure by about that much, and those from the blank were mostly more negative than the measured ones.", "threshold_shift_of_all_cells_V": {"mean": -0.453, "standard_error": 0.068, "cells": 128, "mean_from_the_stack_with_no_layer": -0.188}, "r2SCAN": {"vacuum_step_hafnia_less_silica_eV": -1.535, "slab_gap_eV": 4.213, "highest_filled_state_shares": {"O": 0.96, "Si": 0.01, "Hf": 0.0, "Eu": 0.03, "La": 0.0}, "lowest_empty_state_shares": {"O": 0.15, "Si": 0.0, "Hf": 0.84, "Eu": 0.01, "La": 0.01}, "threshold_shift_V": -0.468, "largest_force_left_eV_per_angstrom": 0.097, "dopants": {"Eu": {"effective_coordination_number": 5.31, "oxygen_bond_angstrom": 2.317, "share_of_its_oxygens_on_Si": 0.57, "share_of_its_oxygens_on_Hf": 0.5}, "La": {"effective_coordination_number": 4.57, "oxygen_bond_angstrom": 2.396, "share_of_its_oxygens_on_Si": 0.4, "share_of_its_oxygens_on_Hf": 0.7}}, "Si_O_Si_bridges": 41, "oxygens_on_one_Si": 14, "O_O_bonds": 0}, "structure_from_the_learned_potentials": {"cell_angstrom": [10.5, 10.5, 30.0], "elements": "O O Si O Si Si Si O O O O Si O O O O O O O Si O Si O Si O Si Si O O Si O Si O O O O O Si O O Si O Si Si O O Si O O O O Si Si O O O Si O Si O O O O O O O O Si O Si Si O Hf O O Hf O Hf O O Hf O Hf O O O O O Hf Hf O O Hf O O O O Hf O O Hf O O O O O O O Hf Hf O O O O Hf O Hf O Hf Hf O O Hf Hf Hf O O Hf O O Hf O Hf O O O O Hf O Hf O O O O Eu Eu O Eu O O O O La O La O O Eu Eu O Eu O O O", "tags": "01110001101101101001010101101101101111000100010111111011000110001001110122111111122221211221121121211211112212212122222112221121222221112211212111111111111111111111", "positions_angstrom": [[1.367, 3.552, 9.279], [1.329, 4.414, 11.686], [6.681, 5.147, 9.813], [4.83, 5.463, 12.65], [2.68, 0.043, 7.484], [1.785, 3.06, 7.783], [7.221, 2.867, 6.168], [3.999, 9.092, 14.998], [8.918, 8.626, 10.849], [1.906, 1.447, 7.716], [6.954, 9.542, 12.089], [7.176, 8.758, 13.516], [5.672, 4.278, 8.871], [9.889, 8.945, 16.128], [5.968, 7.582, 13.297], [3.459, 10.0, 8.83], [4.986, 10.094, 17.136], [0.466, 3.497, 6.858], [2.461, 7.602, 8.81], [0.609, 1.409, 14.528], [6.526, 1.433, 5.767], [5.195, 10.047, 15.512], [8.234, 2.994, 7.52], [7.885, 9.863, 10.779], [9.153, 5.465, 6.79], [6.21, 6.32, 12.292], [8.618, 1.776, 12.481], [6.089, 9.77, 7.001], [8.519, 0.839, 11.137], [5.571, 1.475, 13.427], [8.081, 5.749, 9.109], [0.01, 8.448, 10.929], [1.995, 1.792, 11.239], [5.876, 3.805, 6.381], [9.985, 1.529, 13.315], [0.243, 6.82, 11.077], [6.24, 6.5, 10.678], [2.071, 3.303, 10.763], [10.291, 7.312, 8.103], [7.688, 7.738, 7.578], [4.943, 3.433, 7.692], [8.658, 8.276, 13.784], [8.811, 6.591, 7.911], [9.366, 3.856, 6.638], [3.839, 0.305, 6.336], [3.631, 8.622, 10.955], [5.399, 0.698, 6.733], [3.686, 3.745, 10.875], [10.091, 5.386, 13.321], [7.582, 5.684, 12.804], [1.855, 6.638, 13.149], [0.813, 5.82, 12.245], [8.642, 4.562, 13.245], [5.242, 8.067, 8.791], [6.372, 4.077, 11.095], [10.077, 1.155, 15.792], [3.756, 8.474, 9.362], [8.5, 3.417, 5.248], [6.584, 8.789, 8.168], [5.063, 2.995, 13.136], [1.365, 9.392, 21.009], [1.533, 9.385, 7.188], [3.312, 3.668, 7.481], [7.314, 9.8, 9.217], [4.665, 0.464, 12.639], [0.505, 9.265, 9.58], [5.182, 1.82, 7.923], [10.103, 10.401, 16.808], [7.22, 1.508, 13.336], [4.926, 3.974, 11.866], [1.046, 8.33, 8.366], [0.75, 9.168, 12.144], [8.456, 9.616, 23.217], [4.958, 0.552, 24.744], [3.209, 1.44, 18.792], [1.537, 0.256, 19.451], [1.598, 4.489, 17.335], [4.913, 5.568, 18.144], [8.469, 6.809, 20.442], [4.973, 9.297, 20.998], [10.182, 2.791, 20.651], [10.203, 5.484, 22.936], [1.451, 4.365, 23.221], [3.206, 0.228, 22.933], [3.204, 5.476, 22.926], [6.734, 6.614, 18.473], [10.206, 0.234, 22.925], [10.22, 1.241, 19.266], [1.671, 5.206, 19.267], [6.705, 6.952, 24.318], [1.453, 0.55, 24.746], [3.088, 6.723, 18.7], [5.03, 0.067, 19.279], [1.451, 2.992, 24.695], [3.432, 4.138, 19.07], [8.644, 3.781, 17.464], [4.95, 2.994, 24.699], [8.326, 5.159, 19.002], [3.203, 2.95, 22.739], [6.781, 9.25, 19.127], [6.619, 2.838, 20.606], [8.452, 5.804, 24.752], [8.448, 9.358, 21.152], [1.309, 6.873, 20.464], [6.626, 9.45, 14.941], [1.563, 1.714, 20.843], [10.204, 8.207, 22.738], [6.704, 8.205, 22.735], [6.628, 7.82, 20.569], [10.205, 6.954, 24.323], [4.954, 5.803, 24.74], [4.979, 3.991, 21.195], [10.206, 2.958, 22.738], [4.507, 6.688, 16.492], [3.205, 6.949, 24.314], [3.204, 8.202, 22.73], [10.206, 1.7, 24.319], [6.706, 0.233, 22.927], [6.705, 1.698, 24.323], [3.352, 2.802, 20.637], [8.336, 4.136, 20.981], [8.456, 0.551, 24.745], [1.454, 9.616, 23.216], [3.205, 1.699, 24.323], [10.108, 7.989, 20.674], [4.93, 6.776, 20.447], [8.454, 8.246, 24.691], [3.23, 7.882, 20.551], [4.954, 8.244, 24.688], [8.456, 2.992, 24.693], [4.954, 4.361, 23.22], [6.705, 5.48, 22.929], [8.455, 4.368, 23.223], [1.468, 2.689, 15.084], [1.127, 10.336, 17.468], [6.687, 1.36, 18.937], [1.457, 8.244, 24.689], [4.956, 9.615, 23.217], [4.943, 1.482, 20.738], [8.421, 0.188, 19.535], [1.457, 5.803, 24.747], [1.652, 4.175, 21.06], [6.7, 2.954, 22.742], [10.287, 4.382, 19.381], [2.686, 10.39, 11.952], [8.232, 8.19, 17.427], [8.589, 0.1, 17.468], [3.707, 6.955, 14.349], [3.215, 9.359, 19.146], [8.387, 1.675, 20.896], [1.484, 0.083, 14.201], [1.877, 7.476, 15.568], [6.967, 2.635, 16.768], [8.704, 3.37, 12.142], [10.234, 4.75, 16.044], [8.369, 4.025, 14.735], [4.888, 3.919, 16.827], [2.961, 2.908, 16.936], [0.399, 8.492, 14.218], [5.274, 1.164, 15.071], [3.048, 8.396, 17.055], [9.329, 6.356, 17.612], [9.77, 9.0, 19.021], [6.512, 4.096, 18.968]]}, "structure_after_r2SCAN": {"cell_angstrom": [10.5, 10.5, 30.0], "elements": "O O Si O Si Si Si O O O O Si O O O O O O O Si O Si O Si O Si Si O O Si O Si O O O O O Si O O Si O Si Si O O Si O O O O Si Si O O O Si O Si O O O O O O O O Si O Si Si O Hf O O Hf O Hf O O Hf O Hf O O O O O Hf Hf O O Hf O O O O Hf O O Hf O O O O O O O Hf Hf O O O O Hf O Hf O Hf Hf O O Hf Hf Hf O O Hf O O Hf O Hf O O O O Hf O Hf O O O O Eu Eu O Eu O O O O La O La O O Eu Eu O Eu O O O", "tags": "01110001101101101001010101101101101111000100010111111011000110001001110122111111122221211221121121211211112212212122222112221121222221112211212111111111111111111111", "positions_angstrom": [[1.367, 3.552, 9.279], [1.287, 4.412, 11.664], [6.681, 5.158, 9.789], [4.809, 5.518, 12.576], [2.68, 0.043, 7.484], [1.785, 3.06, 7.783], [7.221, 2.867, 6.168], [3.952, 9.268, 14.752], [8.907, 8.625, 10.838], [1.906, 1.447, 7.716], [7.045, 9.601, 12.124], [7.149, 8.756, 13.511], [5.672, 4.278, 8.871], [9.835, 9.391, 15.914], [5.932, 7.638, 13.213], [3.459, 10.0, 8.83], [4.881, 10.266, 16.96], [0.466, 3.497, 6.858], [2.461, 7.602, 8.81], [0.724, 1.605, 14.346], [6.526, 1.433, 5.767], [5.146, 10.172, 15.362], [8.234, 2.994, 7.52], [7.909, 9.892, 10.756], [9.153, 5.465, 6.79], [6.18, 6.375, 12.213], [8.675, 1.856, 12.355], [6.089, 9.77, 7.001], [8.554, 0.874, 11.045], [5.648, 1.571, 13.282], [8.081, 5.749, 9.109], [-0.0, 8.449, 10.902], [1.989, 1.816, 11.238], [5.876, 3.805, 6.381], [10.029, 1.605, 13.193], [0.23, 6.827, 11.017], [6.212, 6.526, 10.604], [2.059, 3.321, 10.757], [10.291, 7.312, 8.103], [7.688, 7.738, 7.578], [4.943, 3.433, 7.692], [8.555, 8.16, 13.919], [8.811, 6.591, 7.911], [9.366, 3.856, 6.638], [3.839, 0.305, 6.336], [3.656, 8.585, 10.957], [5.399, 0.698, 6.733], [3.665, 3.785, 10.838], [10.049, 5.454, 13.249], [7.556, 5.75, 12.715], [1.84, 6.645, 13.079], [0.798, 5.833, 12.188], [8.615, 4.619, 13.13], [5.242, 8.067, 8.791], [6.373, 4.101, 11.07], [10.261, 1.601, 15.701], [3.756, 8.474, 9.362], [8.5, 3.417, 5.248], [6.584, 8.789, 8.168], [5.082, 3.081, 13.099], [1.269, 9.716, 20.766], [1.533, 9.385, 7.188], [3.312, 3.668, 7.481], [7.314, 9.8, 9.217], [4.804, 0.572, 12.423], [0.505, 9.265, 9.58], [5.182, 1.82, 7.923], [10.1, 10.799, 16.654], [7.287, 1.618, 13.225], [4.91, 4.026, 11.812], [1.046, 8.33, 8.366], [0.726, 9.2, 12.098], [8.419, 9.903, 22.932], [4.921, 0.838, 24.46], [3.208, 1.702, 18.591], [1.528, 0.572, 19.256], [1.56, 4.717, 17.113], [4.901, 5.821, 17.986], [8.46, 7.118, 20.196], [4.97, 9.588, 20.752], [10.125, 3.102, 20.369], [10.166, 5.771, 22.651], [1.414, 4.652, 22.936], [3.169, 0.515, 22.648], [3.167, 5.762, 22.642], [6.684, 6.926, 18.323], [10.169, 0.52, 22.64], [10.201, 1.534, 19.03], [1.65, 5.497, 19.028], [6.668, 7.238, 24.033], [1.416, 0.837, 24.461], [3.09, 6.978, 18.508], [4.986, 0.357, 19.083], [1.414, 3.279, 24.411], [3.406, 4.415, 18.817], [8.621, 4.036, 17.33], [4.913, 3.28, 24.414], [8.271, 5.487, 18.774], [3.166, 3.236, 22.454], [6.744, 9.568, 18.858], [6.579, 3.132, 20.342], [8.416, 6.09, 24.467], [8.407, 9.67, 20.879], [1.253, 7.21, 20.151], [6.59, 9.47, 14.931], [1.521, 2.06, 20.588], [10.167, 8.494, 22.454], [6.667, 8.492, 22.45], [6.619, 8.121, 20.29], [10.168, 7.241, 24.039], [4.918, 6.089, 24.456], [4.944, 4.288, 20.92], [10.169, 3.244, 22.453], [4.548, 6.961, 16.366], [3.169, 7.235, 24.029], [3.168, 8.488, 22.446], [10.169, 1.987, 24.034], [6.669, 0.519, 22.643], [6.669, 1.985, 24.038], [3.33, 3.099, 20.381], [8.297, 4.434, 20.714], [8.419, 0.837, 24.46], [1.418, 9.902, 22.932], [3.168, 1.985, 24.039], [10.058, 8.331, 20.38], [4.908, 7.084, 20.242], [8.417, 8.532, 24.406], [3.211, 8.141, 20.332], [4.917, 8.53, 24.404], [8.42, 3.279, 24.408], [4.917, 4.647, 22.936], [6.669, 5.767, 22.644], [8.418, 4.654, 22.938], [1.686, 2.87, 14.706], [1.122, 10.589, 17.311], [6.614, 1.661, 18.706], [1.42, 8.531, 24.405], [4.919, 9.901, 22.932], [4.909, 1.782, 20.52], [8.365, 0.496, 19.26], [1.42, 6.09, 24.462], [1.643, 4.501, 20.798], [6.663, 3.24, 22.457], [10.256, 4.746, 19.154], [2.739, 10.416, 11.963], [8.052, 8.522, 17.01], [8.544, 0.56, 17.206], [3.701, 7.008, 14.26], [3.168, 9.65, 18.999], [8.352, 1.991, 20.609], [1.504, 0.195, 14.123], [1.788, 7.53, 15.509], [6.976, 2.918, 16.505], [8.743, 3.45, 12.008], [10.175, 4.992, 15.907], [8.31, 4.071, 14.609], [4.899, 4.209, 16.592], [2.976, 3.129, 16.657], [0.34, 8.546, 14.164], [5.325, 1.255, 14.907], [2.947, 8.684, 16.899], [9.191, 6.642, 17.283], [9.652, 9.313, 18.721], [6.471, 4.419, 18.736]]}, "run_times": ["melt and quench of 2 cells with the learned potential PET-MAD, 64 runs (164 atoms): 1,841 to 7,386 s each on 4 vCPUs (AMD EPYC, Intel Xeon).", "r²SCAN relaxation in VASP, 128 runs (164 atoms): 1,684 to 7,032 s each on 16 vCPUs (AMD EPYC, Intel Xeon).", "HSE06 single point in VASP, 4 runs (164 atoms): 1,469 to 5,395 s each on 16 vCPUs (AMD EPYC, Intel Xeon)."]}